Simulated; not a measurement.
{"material": "amorphous SiO₂/largely crystalline HfO₂ with an oxide layer of 50% Mg and 50% Sr, at 10.9×10¹⁴ cations/cm²", "family": "thinner and thicker dipole layers between amorphous silica and largely crystalline hafnia", "design": {"dopant": "Mg", "codopant": "Sr", "share": 50, "cations": 12}, "added_cations_1e14_per_cm2": {"Mg": 5.44, "Sr": 5.44}, "method": "Learned potentials made this structure. NEP89 quenched the two films, and PET-MAD relaxed them, and then, with every mass set to 25 u, melted the middle of the stack at 5000 K, held it at 3200 K for 4.5 ps, cooled it to 1400 K in 9 ps and then to 100 K, and relaxed it. r²SCAN at 500 eV (PAW, Γ point, dipole correction) then relaxed it for up to 12 steps, towards 0.12 eV/Å. Atoms tagged 0 stayed where the potentials put them, and those tagged 2 moved as one body. The undoped stacks' and crystalline oxides' values were calculated beforehand in the DFT code, with the same PAW files. A threshold shift is the vacuum step of a blank, which is the same stack with a layer of HfO₂, less this stack's. The blank's layer has as many cations as this one. What HSE06 adds to the blank is taken from a blank with eight. No cell was tested for whether bonds still join the silica to the hafnia.", "check_against_measurements": "At this dose the method failed its check. With La, Al and Y, mean shifts from the blank were 0.37 V off, where predicting no shift gives 0.29, though the three came out in the measured order. From the stack with no layer, which wasn't the check's zero, they were 0.20 V off. The measured values were interpolated or scaled from other doses, and the other elements and quantities are unchecked at this one. Measured with Mg alone, in other stacks: −0.2 V (Ritzenthaler et al., ICICDT 2015) and −0.5 V (Sato et al., VLSI Symposium 2008), both at unknown doses. Measured with Sr alone, in other stacks: the most negative of five caps of unknown dose (Kirsch et al., Applied Physics Letters, 2008), whose shifts were 0.25 to 0.6 V in size (Sivasubramani et al., VLSI Symposium 2007).", "limits": "There is no silicon channel, gate metal or fixed charge, and the layer was put at the interface by hand. The potentials have no explicit long-range electrostatics. PET-MAD's energies favour large dipoles more than r²SCAN's do, so it probably exaggerates differences between layers. The slab's free faces can set its gap. The melt's height is fixed by an assumed volume for each oxide, which the added thickness mostly repeats.", "note": "This is one small glass. Its step scatters from glass to glass by 0.6 to 1.2 V, depending on the layer, so only the mean of many is a prediction. A state's shares are as the DFT code divides it among the atoms, and another division would give other shares.", "zero_of_the_shifts": "The blank only adds HfO₂ to HfO₂, which should shift nothing, yet its vacuum step lies 0.41 ± 0.05 V from that of the stack with no layer, for an unknown cause. So the zero of these shifts is unsure by about that much, and those from the blank were mostly more negative than the measured ones.", "threshold_shift_of_all_cells_V": {"mean": -1.234, "standard_error": 0.091, "cells": 128, "mean_from_the_stack_with_no_layer": -0.824}, "r2SCAN": {"vacuum_step_hafnia_less_silica_eV": 0.26, "slab_gap_eV": 3.132, "highest_filled_state_shares": {"Si": 0.0, "O": 0.93, "Hf": 0.04, "Sr": 0.02, "Mg": 0.01}, "lowest_empty_state_shares": {"Si": 0.19, "O": 0.67, "Hf": 0.0, "Sr": 0.07, "Mg": 0.06}, "threshold_shift_V": -1.918, "largest_force_left_eV_per_angstrom": 0.088, "dopants": {"Mg": {"effective_coordination_number": 4.11, "oxygen_bond_angstrom": 2.01, "share_of_its_oxygens_on_Si": 0.5, "share_of_its_oxygens_on_Hf": 0.44}, "Sr": {"effective_coordination_number": 4.59, "oxygen_bond_angstrom": 2.49, "share_of_its_oxygens_on_Si": 0.45, "share_of_its_oxygens_on_Hf": 0.55}}, "Si_O_Si_bridges": 42, "oxygens_on_one_Si": 12, "O_O_bonds": 0}, "structure_from_the_learned_potentials": {"cell_angstrom": [10.5, 10.5, 29.0], "elements": "Si O Si Si Si O O O O Si O O Si O O O O O Si O O Si O O Si Si O Si O Si O O O O Si O O Si O Si O O O Si Si O Si Si Si O Si O O O Si O O O O O O O O Si O O O O O Si O O Hf O Hf O O O O O O Hf O O O Hf Hf O Hf O O Hf Hf Hf O O Hf O Hf O O Hf Hf Hf O Hf O O O Hf O O Hf Hf Hf O O O O O O Hf O O Hf O O O O O O O O O O Hf O O Hf Hf O O O O Sr Mg Sr O Sr O O Sr Mg Mg O Mg Mg Sr O O O O O O O Sr Mg O", "tags": "000010011100010000011100110110011101101110000110110000111001101111001000221212122212212122222111211121122122221122122121122111222221111112111111111111111111111111111111", "positions_angstrom": [[8.664, 9.329, 6.077], [10.185, 8.838, 6.016], [7.684, 6.596, 5.93], [7.259, 2.282, 8.356], [8.822, 8.435, 10.796], [2.057, 10.131, 5.998], [5.978, 1.662, 7.562], [5.455, 5.315, 10.253], [4.668, 6.857, 12.162], [2.754, 2.354, 8.979], [9.453, 3.037, 5.083], [3.985, 9.291, 7.473], [4.941, 5.082, 6.103], [10.326, 0.255, 9.368], [10.035, 4.465, 7.332], [1.264, 8.725, 8.061], [8.048, 9.364, 7.597], [1.68, 3.224, 8.129], [7.469, 8.053, 8.396], [1.25, 6.541, 11.713], [3.739, 7.254, 9.551], [8.67, 8.663, 15.254], [6.226, 5.941, 5.587], [8.746, 0.332, 5.466], [5.282, 4.326, 8.989], [5.282, 6.025, 13.512], [8.416, 2.32, 7.24], [9.085, 0.817, 10.318], [4.168, 3.165, 9.182], [5.539, 1.998, 6.016], [4.389, 0.881, 5.746], [7.239, 5.636, 16.228], [4.577, 6.512, 14.853], [7.782, 1.348, 9.543], [3.386, 0.126, 6.787], [2.249, 1.763, 10.408], [3.046, 5.062, 10.885], [2.026, 5.938, 5.95], [8.554, 10.004, 11.16], [0.798, 8.008, 12.084], [6.793, 3.689, 8.98], [6.88, 1.986, 5.093], [7.811, 8.13, 5.328], [4.512, 8.522, 8.774], [0.859, 4.606, 8.246], [0.588, 4.852, 9.83], [1.454, 5.033, 11.227], [1.22, 8.806, 6.44], [4.179, 6.218, 10.73], [5.284, 4.434, 13.289], [9.922, 4.499, 5.703], [8.8, 5.603, 5.308], [1.813, 5.718, 7.551], [5.887, 7.891, 8.255], [7.956, 5.895, 14.786], [9.502, 1.895, 11.416], [7.49, 7.896, 10.078], [4.932, 5.23, 7.706], [3.539, 5.602, 5.484], [1.327, 9.102, 10.796], [8.575, 10.092, 18.753], [0.9, 5.006, 5.187], [4.628, 9.594, 9.972], [0.498, 9.255, 9.357], [9.789, 8.211, 9.503], [9.65, 7.882, 12.04], [4.967, 3.49, 5.792], [1.839, 7.519, 5.697], [10.065, 9.256, 15.823], [8.409, 1.913, 5.669], [7.998, 6.759, 7.544], [3.024, 1.074, 8.03], [6.203, 5.49, 22.391], [7.314, 3.74, 22.101], [4.641, 0.144, 19.694], [10.036, 0.238, 21.903], [4.958, 1.82, 15.629], [7.645, 1.991, 23.915], [8.874, 1.348, 15.311], [4.836, 1.988, 23.867], [10.035, 3.733, 21.899], [3.538, 0.237, 23.49], [3.477, 9.01, 19.932], [2.066, 0.237, 22.098], [7.316, 0.242, 22.101], [1.838, 5.325, 18.355], [0.951, 1.987, 22.38], [8.666, 4.986, 19.256], [0.953, 8.987, 22.383], [2.394, 8.988, 23.913], [2.394, 1.99, 23.906], [8.791, 3.738, 23.488], [0.953, 5.486, 22.381], [9.851, 3.588, 19.855], [5.984, 5.56, 20.248], [3.184, 3.56, 18.469], [6.204, 8.992, 22.389], [8.272, 7.396, 18.942], [10.088, 7.195, 19.718], [0.66, 5.458, 20.278], [4.787, 0.24, 21.907], [4.555, 7.416, 19.813], [0.2, 0.705, 15.782], [8.79, 0.24, 23.49], [7.647, 5.489, 23.917], [1.773, 2.095, 18.134], [10.088, 1.988, 23.859], [4.837, 5.489, 23.866], [2.065, 7.237, 22.099], [6.2, 1.991, 22.39], [3.442, 5.791, 19.538], [0.507, 0.951, 13.565], [3.539, 7.237, 23.491], [3.536, 3.737, 23.49], [10.02, 0.363, 19.73], [10.034, 7.236, 21.899], [4.837, 8.987, 23.863], [0.364, 0.648, 17.872], [2.394, 5.487, 23.912], [0.349, 8.983, 20.249], [3.311, 0.821, 18.295], [8.793, 7.238, 23.491], [7.647, 8.994, 23.916], [7.443, 8.584, 16.352], [4.757, 3.892, 19.722], [5.883, 4.091, 18.118], [4.786, 7.238, 21.906], [10.089, 5.486, 23.856], [4.786, 3.738, 21.908], [2.066, 3.739, 22.094], [10.089, 8.983, 23.859], [8.675, 4.599, 14.177], [6.071, 9.015, 20.222], [8.819, 1.973, 19.935], [0.961, 1.988, 20.16], [7.113, 8.991, 18.346], [2.18, 5.372, 16.415], [7.315, 7.241, 22.106], [4.083, 10.49, 16.416], [7.093, 5.678, 18.314], [5.407, 2.024, 20.204], [3.795, 8.589, 16.872], [6.891, 1.453, 13.14], [0.486, 3.79, 18.175], [1.73, 7.877, 15.995], [0.885, 2.077, 11.953], [0.423, 4.189, 15.099], [5.672, 10.382, 17.965], [7.57, 3.635, 12.308], [1.411, 8.484, 13.432], [1.112, 3.959, 12.36], [5.842, 9.46, 12.65], [3.118, 10.454, 10.749], [5.4, 7.911, 16.001], [5.394, 9.763, 15.01], [2.097, 10.248, 13.664], [8.875, 0.728, 13.356], [4.475, 4.205, 16.179], [3.579, 0.165, 12.551], [9.071, 7.08, 14.942], [6.874, 6.491, 13.637], [1.444, 2.339, 16.156], [8.115, 9.488, 13.98], [0.746, 7.01, 18.137], [2.219, 10.365, 15.559], [4.534, 2.16, 13.332], [6.775, 0.864, 15.129], [5.749, 7.256, 18.117]]}, "structure_after_r2SCAN": {"cell_angstrom": [10.5, 10.5, 29.0], "elements": "Si O Si Si Si O O O O Si O O Si O O O O O Si O O Si O O Si Si O Si O Si O O O O Si O O Si O Si O O O Si Si O Si Si Si O Si O O O Si O O O O O O O O Si O O O O O Si O O Hf O Hf O O O O O O Hf O O O Hf Hf O Hf O O Hf Hf Hf O O Hf O Hf O O Hf Hf Hf O Hf O O O Hf O O Hf Hf Hf O O O O O O Hf O O Hf O O O O O O O O O O Hf O O Hf Hf O O O O Sr Mg Sr O Sr O O Sr Mg Mg O Mg Mg Sr O O O O O O O Sr Mg O", "tags": "000010011100010000011100110110011101101110000110110000111001101111001000221212122212212122222111211121122122221122122121122111222221111112111111111111111111111111111111", "positions_angstrom": [[8.664, 9.329, 6.077], [10.185, 8.838, 6.016], [7.684, 6.596, 5.93], [7.259, 2.282, 8.356], [8.839, 8.5, 10.783], [2.057, 10.131, 5.998], [5.978, 1.662, 7.562], [5.449, 5.336, 10.245], [4.625, 7.075, 11.994], [2.765, 2.373, 8.967], [9.453, 3.037, 5.083], [3.985, 9.291, 7.473], [4.941, 5.082, 6.103], [10.313, 0.327, 9.222], [10.035, 4.465, 7.332], [1.264, 8.725, 8.061], [8.048, 9.364, 7.597], [1.68, 3.224, 8.129], [7.469, 8.053, 8.396], [1.371, 6.729, 11.603], [3.704, 7.242, 9.439], [8.686, 9.108, 15.076], [6.226, 5.941, 5.587], [8.746, 0.332, 5.466], [5.294, 4.335, 8.989], [5.303, 6.424, 13.389], [8.416, 2.32, 7.24], [9.101, 0.887, 10.214], [4.191, 3.162, 9.168], [5.539, 1.998, 6.016], [4.389, 0.881, 5.746], [7.141, 6.193, 16.003], [4.615, 7.054, 14.672], [7.722, 1.281, 9.489], [3.386, 0.126, 6.787], [2.226, 1.84, 10.384], [3.053, 5.098, 10.841], [2.026, 5.938, 5.95], [8.639, 10.083, 11.085], [0.834, 8.16, 12.024], [6.806, 3.703, 8.958], [6.88, 1.986, 5.093], [7.811, 8.13, 5.328], [4.512, 8.522, 8.774], [0.859, 4.606, 8.246], [0.584, 4.943, 9.803], [1.462, 5.187, 11.186], [1.22, 8.806, 6.44], [4.164, 6.278, 10.663], [5.293, 4.818, 13.295], [9.922, 4.499, 5.703], [8.8, 5.603, 5.308], [1.813, 5.718, 7.551], [5.887, 7.891, 8.255], [7.934, 6.37, 14.602], [9.492, 2.063, 11.206], [7.511, 7.931, 10.072], [4.932, 5.23, 7.706], [3.539, 5.602, 5.484], [1.309, 9.244, 10.736], [8.585, 10.749, 18.44], [0.9, 5.006, 5.187], [4.605, 9.599, 9.961], [0.473, 9.327, 9.306], [9.788, 8.265, 9.473], [9.695, 7.93, 12.0], [4.967, 3.49, 5.792], [1.839, 7.519, 5.697], [10.06, 9.76, 15.623], [8.409, 1.913, 5.669], [7.998, 6.759, 7.544], [3.024, 1.074, 8.03], [6.158, 6.208, 22.13], [7.27, 4.458, 21.84], [4.642, 0.856, 19.438], [9.991, 0.956, 21.642], [4.894, 2.349, 15.363], [7.6, 2.709, 23.654], [8.807, 1.792, 15.059], [4.791, 2.706, 23.606], [9.99, 4.451, 21.638], [3.494, 0.956, 23.229], [3.46, 9.737, 19.692], [2.022, 0.955, 21.837], [7.271, 0.96, 21.84], [1.814, 5.975, 18.17], [0.906, 2.705, 22.119], [8.659, 5.627, 18.901], [0.908, 9.706, 22.122], [2.35, 9.707, 23.652], [2.349, 2.708, 23.645], [8.746, 4.456, 23.227], [0.908, 6.204, 22.12], [9.82, 4.263, 19.589], [5.958, 6.254, 19.99], [3.114, 4.208, 18.292], [6.159, 9.71, 22.128], [8.201, 8.051, 18.802], [10.052, 7.897, 19.476], [0.616, 6.142, 20.018], [4.742, 0.958, 21.646], [4.512, 8.134, 19.556], [0.162, 1.221, 15.557], [8.745, 0.958, 23.229], [7.602, 6.207, 23.656], [1.729, 2.736, 17.867], [10.044, 2.707, 23.598], [4.792, 6.207, 23.604], [2.02, 7.956, 21.838], [6.156, 2.709, 22.129], [3.415, 6.487, 19.314], [0.434, 1.172, 13.368], [3.494, 7.955, 23.23], [3.492, 4.456, 23.229], [9.978, 1.044, 19.478], [9.989, 7.955, 21.638], [4.792, 9.705, 23.602], [0.366, 1.252, 17.634], [2.349, 6.206, 23.65], [0.326, 9.679, 19.989], [3.299, 1.497, 18.025], [8.748, 7.956, 23.23], [7.602, 9.712, 23.655], [7.466, 9.107, 16.166], [4.707, 4.594, 19.494], [5.808, 4.759, 17.886], [4.741, 7.956, 21.645], [10.044, 6.204, 23.595], [4.741, 4.456, 21.646], [2.021, 4.458, 21.833], [10.044, 9.701, 23.598], [8.642, 5.045, 14.048], [6.042, 9.726, 19.963], [8.784, 2.656, 19.649], [0.92, 2.683, 19.878], [7.105, 9.649, 18.118], [2.198, 5.996, 16.235], [7.27, 7.959, 21.845], [4.042, 11.053, 16.222], [7.037, 6.331, 18.091], [5.38, 2.729, 19.951], [3.758, 9.166, 16.73], [6.836, 1.809, 12.924], [0.452, 4.447, 17.869], [1.715, 8.433, 15.864], [0.832, 2.303, 11.845], [0.337, 4.858, 15.136], [5.666, 11.041, 17.699], [7.547, 3.997, 12.259], [1.446, 8.714, 13.34], [1.063, 4.161, 12.328], [5.852, 9.802, 12.595], [3.107, 10.518, 10.707], [5.362, 8.455, 15.871], [5.399, 10.275, 14.876], [2.047, 10.538, 13.514], [8.82, 1.051, 13.179], [4.433, 4.721, 15.951], [3.581, 0.416, 12.462], [9.088, 7.511, 14.815], [6.893, 6.914, 13.384], [1.384, 2.901, 15.869], [8.136, 9.798, 13.731], [0.689, 7.639, 17.896], [2.18, 10.898, 15.368], [4.442, 2.541, 13.074], [6.72, 1.409, 14.972], [5.729, 7.927, 17.879]]}, "run_times": ["melt and quench of 2 cells with the learned potential PET-MAD, 64 runs (168 atoms): 3,238 to 5,884 s each on 4 vCPUs (AMD EPYC, Intel Xeon).", "r²SCAN relaxation, 128 runs (168 atoms): 125 to 979 s each on 16 vCPUs (AMD EPYC, Intel Xeon).", "HSE06 single point, 4 runs (168 atoms): 448 to 914 s each on 16 vCPUs (AMD EPYC, Intel Xeon)."]}